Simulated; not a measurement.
{"formula": "Au2O3", "space_group": "Fdd2", "property": "electronic permittivity and Born charges", "method": {"name": "HSE06 perturbation theory, with the ions held, on the structure from r²SCAN", "program": "dft", "known_error": "In our tests of HSE06 on 19 crystals without moments, the electronic permittivity was typically 2% from the measured one, and at worst 35% too low."}, "notes": ["Those differ slightly, which adds to the error of any difference between the runs, and can by itself fail a check.", "The indices and the reflectance, at normal incidence, hold well below the gap and above the vibrations, and the polarisability is by Clausius and Mossotti's relation. A single permittivity is a mean over directions, and the single index and the reflectance follow from the mean electronic permittivity. The principal indices are listed lowest first, and the birefringence is their spread.", "Tensors have x along a and y in the plane of a and b, and a Born tensor is that of the atom at its site's listed position, with a row for each direction of the field. An element's sites are numbered in the structure's order.", "The structure's stability wasn't tested in HSE06.", "The values leave out spin–orbit coupling.", "The remaining notes are on the crystal's structure and ground state.", "In our tests on compounds of Rh, Ir, Pd, Pt or Au with oxygen or a halogen, the gap in r²SCAN was typically 30 to 50% narrower than HSE06's, which may itself be too wide."], "caution": "Some of these results are doubtful; see the notes after them.", "structure": {"cell": {"a": 10.539, "b": 12.871, "c": 3.907}, "sites": [["Au", "16b", 0.1168, 0.2045, 0], ["O", "8a", 0, 0, 0.0648], ["O", "16b", 0.0188, 0.3321, 0.1348]], "relaxed_in": "r²SCAN", "starting_structure": "a measured one from the Crystallography Open Database"}, "values": {"electronic_permittivity": 6.67, "refractive_index": 2.58, "principal_refractive_indices": [2.197, 2.679, 2.828], "birefringence": 0.632, "reflectance_below_the_gap": 0.195, "electronic_polarisability_Å3_per_formula_unit": 10.3, "electronic_permittivity_tensor": [[8.0, 0, 0], [0, 7.18, 0], [0, 0, 4.83]], "born_charges_e": [{"site": "Au", "mean": 2.24, "tensor": [[2.71, -0.7, 0.75], [-0.92, 2.55, 0.95], [0.3, 0.86, 1.48]]}, {"site": "O1", "mean": -1.26, "tensor": [[-1.86, 0.39, 0], [0.4, -0.87, 0], [0, 0, -1.06]]}, {"site": "O2", "mean": -1.61, "tensor": [[-1.77, -0.25, 0.8], [-0.36, -2.11, -0.35], [0.39, -0.38, -0.95]]}]}, "ground_state": {"method": "r²SCAN", "program": "dft", "energy_above_hull_meV_per_atom": 0, "magnetic_order": "none"}, "notes_on_the_results": {"notes": ["The field's k-mesh was a little too coarse. So HSE06's response is corrected by two thirds of the change that r²SCAN shows from that mesh to a converged one, since HSE06's electronic permittivity changed by about that share in our tests. Uncorrected, the mean electronic permittivity is 6.55.", "Where the gap without exact exchange is narrow or closed, as it is here, HSE06's electronic permittivity can be far off."]}, "run_times": {"this_property": ["HSE06 single point (10 atoms, 45 k-points): 17 s on 16 vCPUs (AMD EPYC).", "HSE06 DFPT permittivity and Born charges with their ground state (10 atoms, 45 k-points): 8.9 min on 16 vCPUs (AMD EPYC).", "r²SCAN DFPT permittivity and Born charges with their ground state (10 atoms, 45 k-points): 2.2 min on 4 vCPUs (AMD EPYC).", "r²SCAN DFPT permittivity and Born charges with their ground state (10 atoms, 160 k-points, further k-points of its own for the field's response): 16 s on 16 vCPUs (AMD EPYC).", "Together these used 2.7 vCPU-hours."]}}